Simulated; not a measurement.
{"formula": "Rh3Sn2S2", "space_group": "R-3m", "property": "electric field gradients and quadrupole couplings", "method": {"name": "r²SCAN", "program": "dft", "known_error": "In our tests on 74 crystals, none a known magnet or with a U, 83 quadrupole couplings lay typically 10% from the measured ones, but small ones can be far off, and in four salts with nearly degenerate d orbitals Fe's Mössbauer splittings were mostly 1.6 to 3 times too large."}, "notes": ["The gradients are for atoms at rest. Vzz is the tensor's principal value of largest size. A coupling is the size of eQVzz/h, for the isotope's tabulated quadrupole moment Q (Stone, IAEA, INDC(NDS)-0833, 2021). A site's number counts its element's sites in the structure's order.", "Spin–orbit coupling is left out, which can move the gradients at and beside Sn. In our tests it moved some heavy elements' by next to nothing, and Bi's in Bi₂Se₃ by over half.", "The gradients are those of the magnetic state, whose order, uneven filling of the orbitals or slight distortion can give a site a gradient or an asymmetry that the structure's symmetry forbids. Where it makes a site's atoms differ, the largest is given. An NQR line leaves out the hyperfine field of that order, which would split it."], "caution": "Some of these results are doubtful; see the notes after them.", "values": {"sites": {"Rh": {"Vzz_1e21_V_per_m2": 1.76, "asymmetry": 0.39}, "Sn1": {"Vzz_1e21_V_per_m2": -29.8, "asymmetry": 0.0}, "Sn2": {"Vzz_1e21_V_per_m2": 29.3, "asymmetry": 0.0}, "S": {"Vzz_1e21_V_per_m2": -1.96, "asymmetry": 0.0, "Vzz_axis": "along c", "isotope": "33S", "quadrupole_coupling_size_MHz": 3.3, "highest_NQR_line_MHz": 1.65}}}, "structure": {"cell": {"a": 5.692, "c": 13.305}, "sites": [["Rh", "9d", 0.5, 0, 0.5], ["Sn", "3a", 0, 0, 0], ["Sn", "3b", 0, 0, 0.5], ["S", "6c", 0, 0, 0.2877]], "relaxed_in": "r²SCAN", "starting_structure": "a calculated one from the Materials Project"}, "ground_state": {"method": "r²SCAN", "program": "dft", "energy_above_hull_meV_per_atom": 15, "magnetic_order": "ferromagnetic", "kind_of_order_is_decided_in_this_method": false}, "notes_on_the_results": {"notes": ["By Löwdin's projections, S's p orbital along the axis of Vzz holds 1.49 electrons, and the two across it 1.46 each on average. These counts move charge from anions to cations, so they compare only between sites with like neighbours, and to about 0.03 electron. So small an imbalance says little about the gradient.", "At Rh, Sn1 and Sn2, a coarser mesh of k-points may change the gradient by up to a quarter, or by 0.04 × 10²¹ V/m² where it is small.", "The remaining notes are on the crystal's structure and ground state.", "The magnetic order is undecided, since the lowest states are too close to rank with confidence. DFT often gives a metal weak moments that the real one lacks, so this one's may not be real."]}, "run_times": {"this_property": ["r²SCAN single point with electric field gradients, 2 runs (7 atoms, spin-polarised): 35 s (12×12×12 k-mesh) and 50 s (15×15×15 k-mesh) on 16 vCPUs.", "r²SCAN single point (7 atoms, 9×9×9 k-mesh, spin-polarised): 32 s on 4 vCPUs (AMD EPYC).", "Together these used 25 vCPU-minutes."]}}